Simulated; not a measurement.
{"subject": "Diffusion of one V adatom on Ag(111)", "series": ["Adatoms on Ag(111), in which the adatom changes", "V adatoms on metals' close-packed faces, in which the substrate's metal changes"], "substrate": "The cell has Ag₆₄ and one adatom, in 11.53 × 11.53 Å at 60°, and is 22.6 Å high. It was cut from the fcc crystal (a = 4.077 Å in r²SCAN+rVV10), with close-packed rows along x, and its lowest 32 atoms are held. The clean slab was relaxed in each semilocal method, also from one random shake, which found nothing lower by over 0.02 eV. No other reconstruction was tried, whatever the real face does.", "method": {"r²SCAN+rVV10": "Plane-wave PAW in the DFT code, with a cutoff of 450 eV (the middle of a smooth one), 3 × 3 k-points centred on Γ, Gaussian smearing of 0.15 eV extrapolated to zero, and a dipole correction. Spin is collinear, with a free moment. Each site and saddle is converged to 0.03 eV/Å on DFT's own forces, and each saddle's DFT curvature along its path is negative or nearly zero, unless a doubt says otherwise. Forces had an SCF tolerance of 1e-6 eV an atom, which is looser than the default. Each energy had the default, and the program's search for lower electronic states.", "PBEsol": "Converged in the same way at its own lattice constant (-0.6%), with a cutoff of 420 eV. Its points began at r²SCAN+rVV10's, and it had no search of its own for other sites or paths.", "RPBE": "Converged in the same way at its own lattice constant (+3.3%), with a cutoff of 420 eV. Its points began at r²SCAN+rVV10's, and it had no search of its own for other sites or paths.", "search": "The learned potential PET-OMat-S v1.0.0, corrected to this case's 17 r²SCAN+rVV10 points, proposed the structures. From 6 unlike places it found 2 sites and traced 1 path between sites, and 4 exchanges with one surface atom, of which DFT followed the lowest if it came within about 0.6 eV of the hops. Every energy here is DFT's, but which sites a saddle joins, and the stability of each point in other directions, rest on that corrected potential. An exchange that DFT didn't follow can still end far below the adatom's lowest site.", "left_out": "The energies have no zero-point or thermal part, and no spin–orbit coupling. The cell is neutral, and the surface has no defects but those named."}, "known_errors": ["Against 87 measured barriers on flat faces, mostly of metals, r²SCAN+rVV10's median error is 26% (0.08 eV), more often too high than too low, which misses our mark of 20%. Between cases that share an adatom or a substrate and differ by over 0.1 eV, it has the right order in 169 of 186 pairs, with a mean error of 47% of the mean difference. The measurements have errors too, and those of different laboratories sometimes differ severalfold. On the 67 that all three have, the median errors are 25% in r²SCAN+rVV10, 26% in PBEsol and 19% in RPBE.", "Against 26 measured adsorption energies of metal atoms, nearly all on metals, r²SCAN+rVV10's median error is 26% (0.53 eV; always guessing the measured median gives 15%), and it binds too strongly in 21. That misses our mark of 10%.", "A harder search from other starts, begun on another potential, was made for 24 random cases of this sort. It changed none of 31 barriers by over 0.03 eV, and 2 more had a value in only one of the searches. Rearranged structures are only met by chance, and it met one over 0.1 eV below the usual search's lowest in 1 of those cases. In one its lowest site was 1.6 eV (20%) higher.", "In 15 random cases on flat metals, two more layers with a finer k-mesh and more vacuum changed barriers by a mean of 0.01 eV (2% of their mean size) and at most 0.03 eV, and adsorption energies by a mean of 0.04 eV (1% or less of their mean size) and at most 0.14 eV. In 1 case the larger cell gave no barrier. In one more the two cells' lowest sites were unlike structures, 2.8 eV apart.", "In 11 random cases on flat metals, a wider cell changed barriers by a mean of 0.01 eV (3% of their mean size) and at most 0.07 eV, and adsorption energies by a mean of 0.04 eV (1% of their mean size) and at most 0.11 eV. In one more the two cells' lowest sites were unlike structures, 1.1 eV apart."], "meanings": "An adsorption energy is from the clean slab and the free atom, and is negative where the atom binds. A barrier for hopping is the highest saddle on the lowest route that was found from the adatom's lowest site to a copy of it, less that site's energy. A structure counts as rearranged, and not as a site, if an atom of the slab has left its place, or if the adatom lies over 2 Å below where it would touch the slab from above (by covalent radii).", "energies_eV": {"barrier for hopping, in the easiest direction": {"r²SCAN+rVV10": 0.038, "PBEsol": 0.036, "RPBE": 0.025}, "adsorption energy": {"r²SCAN+rVV10": -2.309, "PBEsol": -2.696, "RPBE": -1.901}}, "agreement_between_methods": ["The barrier for hopping spans 0.013 eV among these 3 methods, or 39% of their mean size.", "The adsorption energy spans 0.795 eV among these 3 methods, or 35% of their mean size.", "They agree on the sign of each energy that more than one of them gives."], "rates_per_second": {"about": "At 25, 100, 250 and 400 °C, for crossing one copy of that saddle from the site that its barrier counts from, by transition-state theory with no tunnelling or recrossing. Every method takes r²SCAN+rVV10's prefactors, which treat the adatom alone, on a held slab, as a quantum harmonic oscillator. The prefactors haven't been checked against measurements, and an error of 0.1 eV in a barrier changes a rate 49-fold at 25 °C and 5.6-fold at 400 °C.", "hopping, in the easiest direction": {"prefactor": "1.7e12, 1.7e12, 1.7e12, 1.7e12 (from vibrations of 2.3, 2.4 and 4.9 THz at the site, and 3.1 and 5.0 THz across the saddle)", "note": "The barrier is under 3 kT from 25 °C in r²SCAN+rVV10, PBEsol and RPBE. The motion is then no longer by separate hops, and the rate is only a scale.", "r²SCAN+rVV10": "3.9e11, 5.2e11, 7.3e11, 8.9e11", "PBEsol": "4.2e11, 5.6e11, 7.7e11, 9.2e11", "RPBE": "6.5e11, 7.8e11, 9.8e11, 1.1e12", "fastest_over_slowest": "1.7, 1.5, 1.3, 1.3"}}, "routes_in_r²SCAN+rVV10": {"barrier for hopping, in the easiest direction": "Routes of this height span the whole plane. On the corrected potential one of them has 2 moves, of 1.6 and 1.7 Å, and advances by (2.9, 0.0) Å."}, "sites_and_saddles_in_r²SCAN+rVV10": {"lowest site": {"place": "an fcc hollow (above no atom of the second layer)", "nearest_neighbours_A": "2 Ag at 2.71, 1 Ag at 2.74", "height_over_the_clean_slab's_outermost_atom_A": 2.07, "most_displaced_atom_of_the_slab": "Ag, by 0.07 Å", "adatom's_Bader_charge_e": 0.65, "adatom's_Hirshfeld_moment_muB": 3.59, "cell's_moment_muB": 4.02, "change_in_the_work_function_eV": -0.7, "atoms_around_the_adatom_A": "V 0.00 0.00 0.00; Ag -0.05 1.68 -2.12; Ag 1.44 -0.89 -2.12; Ag -1.52 -0.88 -2.10; Ag 2.81 1.62 -2.04; Ag -2.91 1.63 -2.04; Ag -0.04 -3.34 -2.04"}, "saddle of the hop": {"energy_over_the_lowest_site_eV": 0.038, "place": "a bridge", "nearest_neighbours_A": "1 Ag at 2.64, 1 Ag at 2.65, 1 Ag at 3.05", "height_over_the_clean_slab's_outermost_atom_A": 2.05, "most_displaced_atom_of_the_slab": "Ag, by 0.14 Å", "adatom's_Bader_charge_e": 0.65, "adatom's_Hirshfeld_moment_muB": 3.6, "cell's_moment_muB": 4.03, "change_in_the_work_function_eV": -0.7, "adatom's_rough_share_of_the_motion_along_the_path": 0.94, "atoms_around_the_adatom_A": "V 0.00 0.00 0.00; Ag 0.67 -1.38 -2.15; Ag -0.87 1.29 -2.15; Ag 2.01 1.17 -1.97; Ag -2.19 -1.26 -1.97; Ag 3.51 -1.30 -2.05; Ag 0.62 3.71 -2.05"}, "other site 1": {"energy_over_the_lowest_site_eV": 0.008, "place": "an hcp hollow (above an atom of the second layer)", "nearest_neighbours_A": "2 Ag at 2.70, 1 Ag at 2.75", "height_over_the_clean_slab's_outermost_atom_A": 2.07, "most_displaced_atom_of_the_slab": "Ag, by 0.07 Å", "adatom's_Bader_charge_e": 0.65, "adatom's_Hirshfeld_moment_muB": 3.59, "cell's_moment_muB": 4.01, "change_in_the_work_function_eV": -0.7, "atoms_around_the_adatom_A": "V 0.00 0.00 0.00; Ag -1.41 0.90 -2.12; Ag 0.08 -1.68 -2.12; Ag 1.54 0.88 -2.09; Ag -2.78 -1.61 -2.04; Ag 0.07 3.35 -2.05; Ag 2.94 -1.62 -2.05"}}, "clean_surface": {"work_function_eV": {"r²SCAN+rVV10": 4.53, "PBEsol": 4.61, "RPBE": 4.25}, "top_layer's_d_band_centre_from_the_Fermi_level_eV": {"r²SCAN+rVV10": {"Ag": -4.45}}}, "free_atom": {"moment_muB": {"r²SCAN+rVV10": 5.0, "PBEsol": 5.0, "RPBE": 5.0}, "has_fractional_occupations_in": ["PBEsol"], "note": "Each is that method's lowest state, while the real atom has 3 unpaired electrons (by ASE's table)."}, "run_times": ["r²SCAN+rVV10 relaxation of a bulk metal in the DFT code (1 atoms): 8 s on 8 vCPUs (AMD EPYC).", "r²SCAN+rVV10 relaxation of a clean slab (64 atoms): 305 s on 16 vCPUs (AMD EPYC).", "search for sites and paths on the learned potential PET-OMat-S v1.0.0 (65 atoms): 148 s on 8 vCPUs (AMD EPYC).", "r²SCAN+rVV10 single points that steer the search in the DFT code, 3 runs (65 atoms): 30 to 33 s each on one H100.", "search for sites and paths on the learned potential PET-OMat-S v1.0.0, corrected to the DFT points so far, 2 runs (65 atoms): 124 to 163 s each on 8 vCPUs (AMD EPYC).", "r²SCAN+rVV10 points that settle a minimum, and its search for lower states, in the DFT code, 2 runs (65 atoms): 53 to 74 s each on one H100.", "r²SCAN+rVV10 points that settle a saddle, and its search for lower states, in the DFT code (65 atoms): 215 s on one H100.", "r²SCAN+rVV10 single point of a clean slab, with the search for lower states, in the DFT code (64 atoms): 282 s on 16 vCPUs (AMD EPYC).", "r²SCAN+rVV10 states of a free atom in the DFT code (1 atoms): 68 s on 8 vCPUs (AMD EPYC).", "r²SCAN+rVV10 single points for the adatom's vibrations in the DFT code, 2 runs (65 atoms): 60 to 65 s each on one H100.", "PBEsol relaxation of a bulk metal in the DFT code (1 atoms): 8 s on 8 vCPUs (AMD EPYC).", "PBEsol relaxation of a clean slab, 2 runs (64 atoms): 17 to 150 s each on 16 vCPUs (AMD EPYC).", "PBEsol single point of a clean slab, with the search for lower states, in the DFT code (64 atoms): 175 s on 16 vCPUs (AMD EPYC).", "PBEsol states of a free atom in the DFT code (1 atoms): 22 s on 8 vCPUs (AMD EPYC).", "PBEsol points that settle a minimum, and its search for lower states, in the DFT code, 2 runs (65 atoms): 26 to 40 s each on one H100.", "PBEsol points that settle a saddle, and its search for lower states, in the DFT code (65 atoms): 30 s on one H100.", "RPBE relaxation of a bulk metal in the DFT code (1 atoms): 8 s on 8 vCPUs (AMD EPYC).", "RPBE relaxation of a clean slab, 2 runs (64 atoms): 17 to 169 s each on 16 vCPUs (AMD EPYC).", "RPBE single point of a clean slab, with the search for lower states, in the DFT code (64 atoms): 179 s on 16 vCPUs (AMD EPYC).", "RPBE states of a free atom in the DFT code (1 atoms): 31 s on 8 vCPUs (AMD EPYC).", "RPBE points that settle a minimum, and its search for lower states, in the DFT code, 2 runs (65 atoms): 34 to 36 s each on one H100.", "RPBE points that settle a saddle, and its search for lower states, in the DFT code (65 atoms): 36 s on one H100."]}